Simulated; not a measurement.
{"formula": "Co4Al5Si", "space_group": "C2/m", "property": "orbital make-up of the electronic states", "method": {"name": "r²SCAN, with Löwdin's projections of the states", "program": "our DFT code", "known_error": "In our tests on 61 crystals, our DFT code and VASP agreed within 0.05 eV on a centre and 1 point on a share nine times in ten, but another choice of orbitals often changes a share by 10 to 60% of itself, and typically moves a centre by 0.1 eV, or by 0.3 for an early metal's d and 0.7 for a metal's p."}, "notes": ["Our DFT code projects the states on free atoms' orbitals, made orthogonal by Löwdin's method, and our own script averages over energy, so counts and shares are approximate.", "A shell's centre is the mean energy of the middle 80% of its filled states, over all its element's atoms, and its marks are the means around their 10% and 90% points. Its count includes its share of the bonds, so a formally empty shell has one too.", "Energies are from the Fermi level, and states are counted down to −12 eV, or −17 for Al 3p and Si 3p. A shell may have gaps between its marks, so its centre is a mean and needn't be a level. Weight in a distant band can pull a mark far out, and the centre too.", "Densities of states are of both spins, and are converged to about 5%, except beside narrow peaks and in dips. Those at the Fermi level are averaged over about 0.1 eV, so beside a steep edge they take in its tail.", "The rest of the states lies in shells that aren't named, such as most elements' outer s, or in no orbital, as between the atoms. Most metals' empty p shells aren't projected on, so their neighbours' counts and shares take in part of that weight.", "The remaining notes are on the crystal's structure and ground state.", "r²SCAN puts the magnetic metals Cr, Fe and Co too low in energy beside many of their compounds, so one that has been made can seem unstable, most of all where that element is among its competing phases."], "values": {"filled_shells": {"Co 3d": {"electrons_per_atom": 8.1, "centre_eV": -1.77, "lower_mark_eV": -3.8, "upper_mark_eV": -0.7}, "Al 3p": {"electrons_per_atom": 2.2, "centre_eV": -3.81, "lower_mark_eV": -8.1, "upper_mark_eV": -0.9}, "Si 3p": {"electrons_per_atom": 2.8, "centre_eV": -4.48, "lower_mark_eV": -7.6, "upper_mark_eV": -1.3}}, "states_at_the_fermi_level_per_eV_per_atom": 0.54, "mean_states_per_eV_per_atom_in_ranges_from_the_fermi_level": {"−1.5 to 0 eV": 1.26, "−0.3 to 0 eV": 0.55, "0 to 0.3 eV": 0.53, "0 to 1.5 eV": 0.36}, "shares_at_the_fermi_level_percent": {"Co 3d": 61, "Al 3p": 25, "Si 3p": 5, "the rest": 10}, "states_at_the_fermi_level_per_eV_per_atom_of_its_element": {"Co 3d": 0.82, "Al 3p": 0.27, "Si 3p": 0.24}}, "structure": {"cell": {"a": 12.007, "b": 3.962, "c": 5.465, "beta": 91.25}, "sites": [["Co", "4i", 0.1573, 0, 0.7424], ["Co", "4i", 0.4919, 0, 0.2601], ["Al", "2a", 0, 0, 0], ["Al", "4i", 0.3268, 0, 0.5116], ["Al", "4i", 0.3281, 0, 0.9941], ["Si", "2c", 0, 0, 0.5]], "relaxed_in": "r²SCAN", "starting_structure": "a calculated one from the Alexandria database"}, "ground_state": {"method": "r²SCAN", "program": "our DFT code", "energy_above_hull_meV_per_atom": 99, "magnetic_order": "none"}, "notes_on_the_results": {"notes": ["Within 1.5 eV of the Fermi level the density of states, per eV and atom and averaged over about 0.1 eV, is highest (2.44) at −1.10 eV. It stays above half of that from −1.73 to −0.83 eV, which reaches beyond those 1.5 eV. Within 1.5 eV of the Fermi level it is lowest (0.22) at +1.40 eV."]}, "run_times": {"this_property": ["Our DFT code, r²SCAN single point with density of states (10 atoms, 700 k-points, 3,888-point k-mesh for the density of states): 40 s on 16 vCPUs (AMD EPYC)."]}}